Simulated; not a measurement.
{"formula": "Ti2NbAu", "space_group": "P4/mmm", "property": "electric field gradients and quadrupole couplings", "method": {"name": "r²SCAN", "program": "dft", "known_error": "These runs use's own PAW data, which differ from the ground state's."}, "notes": ["The gradients are for atoms at rest. Vzz is the tensor's principal value of largest size. A coupling is the size of eQVzz/h, for the isotope's tabulated quadrupole moment Q (Stone, IAEA, INDC(NDS)-0833, 2021).", "Spin–orbit coupling is left out, which can move the gradients at and beside Au. In our tests it moved some heavy elements' by next to nothing, and Bi's in Bi₂Se₃ by over half."], "caution": "Some of these results are doubtful; see the notes after them.", "values": {"sites": {"Ti": {"Vzz_1e21_V_per_m2": 1.91, "asymmetry": 0.32, "isotope": "49Ti", "quadrupole_coupling_size_MHz": 11.4, "highest_NQR_line_MHz": 2.42}, "Nb": {"Vzz_1e21_V_per_m2": -8.3, "asymmetry": 0.0, "isotope": "93Nb", "quadrupole_coupling_size_MHz": 64.2, "highest_NQR_line_MHz": 10.7}, "Au": {"Vzz_1e21_V_per_m2": 24.2, "asymmetry": 0.0, "Vzz_axis": "along c", "isotope": "197Au", "quadrupole_coupling_size_MHz": 320, "highest_NQR_line_MHz": 160}}}, "structure": {"cell": {"a": 4.471, "c": 3.347}, "sites": [["Ti", "2e", 0, 0.5, 0.5], ["Nb", "1a", 0, 0, 0], ["Au", "1c", 0.5, 0.5, 0]], "relaxed_in": "r²SCAN", "starting_structure": "a calculated one from the Alexandria database"}, "ground_state": {"method": "r²SCAN", "program": "dft", "energy_above_hull_meV_per_atom": 80, "magnetic_order": "none"}, "notes_on_the_results": {"notes": ["By Löwdin's projections in the DFT code, Au's d orbitals hold 9.47 electrons, and dxy + dx²−y² − (dxz + dyz)/2 − dz² is −0.04, with z along the axis of Vzz. These counts move charge from anions to cations, so they compare only between sites with like neighbours, and to about 0.03 electron. A positive imbalance makes Vzz more positive, but uneven p orbitals, which aren't counted, often outweigh it.", "The gradient at Au is less sure than the known error says. Those of linear gold(I) were 11 to 38% too small, and those of square-planar gold(III) up to 1.9 mm/s off, most of all where the measured one is near zero.", "At Ti and Nb, a coarser mesh of k-points may change the gradient by up to a quarter, or by 0.04 × 10²¹ V/m² where it is small.", "The remaining notes are on the crystal's structure and ground state.", "The crystal lies 80 meV per atom above another structure of this formula, one from our own calculations in space group Ama2."]}, "run_times": {"this_property": ["r²SCAN single point with electric field gradients (4 atoms, 14,904 k-points): 1.8 min on 4 vCPUs (Intel Xeon).", "r²SCAN single point with electric field gradients on a coarser k-mesh as a check (4 atoms, 5,508 k-points): 34 s on 4 vCPUs (Intel Xeon).", "r²SCAN single point (4 atoms, 3,146 k-points): 19 s on 4 vCPUs (AMD EPYC).", "Together these used 11 vCPU-minutes."]}}